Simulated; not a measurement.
{"formula": "Rb2Sn3Cl8", "space_group": "C2/m", "property": "Bader charges", "method": {"name": "r²SCAN+rVV10, with Bader's analysis of the density", "program": "our DFT code", "known_error": "In our tests on over 100 crystals, our DFT code's and VASP's mean charges of an element differed by 0.01 e in the median, and by about 0.3 e at most, in perchlorates, where our DFT code's match a calculation with all the electrons."}, "notes": ["Sites are numbered by element in the order of the structure's list, and are given only where an element's atoms differ by 0.05 e or more.", "A Bader charge is not an oxidation state: in a salt it's usually smaller, and in an alloy it also counts how the atoms share the space.", "Our own script averages the atoms' charges, and gives any maximum of the density on a bond between two like atoms of a non-metal or metalloid to those atoms.", "The values leave out spin–orbit coupling.", "The remaining notes are on the crystal's structure and ground state.", "The gap of a halide in r²SCAN+rVV10 is typically 25 to 35% too narrow, by our tests."], "caution": "The crystal's structure or ground state is in some doubt; see the notes after the results.", "structure": {"cell": {"a": 15.581, "b": 7.58, "c": 7.582, "beta": 108.7}, "sites": [["Rb", "4i", 0.2663, 0, 0.8029], ["Sn", "2a", 0, 0, 0], ["Sn", "4h", 0, 0.2346, 0.5], ["Cl", "4i", 0.1331, 0, 0.3603], ["Cl", "4i", 0.399, 0, 0.551], ["Cl", "8j", 0.105, 0.2489, 0.8744]], "relaxed_in": "r²SCAN+rVV10", "starting_structure": "a calculated one from the Alexandria database"}, "values": {"mean_charges_e": {"Rb": 0.88, "Sn": 1.32, "Cl": -0.71}, "charges_of_unlike_sites_e": {"Cl1": -0.74, "Cl2": -0.66, "Cl3": -0.72}, "mean_basin_volumes_Å3": {"Rb": 29.0, "Sn": 22.3, "Cl": 34.5}}, "ground_state": {"method": "r²SCAN+rVV10", "program": "our DFT code", "energy_above_hull_meV_per_atom": 82, "magnetic_order": "none"}, "notes_on_the_results": {"notes": ["The basins leave out 5% of the cell, where the density is under 0.001 electrons per bohr³.", "The remaining notes are on the crystal's structure and ground state.", "The crystal's relaxation moved far from the starting structure."]}, "run_times": {"this_property": ["Our DFT code, r²SCAN+rVV10 single point with Bader charges (13 atoms, 96 k-points): 6 s on 16 vCPUs (AMD EPYC)."]}}